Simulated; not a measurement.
{"material": "amorphous Al₀.₆Ca₀.₄O₁.₃ on GaN", "family": "amorphous insulators on GaN and silicon carbide", "design": {"channel": "GaN", "host": "Al", "guest": "Ca", "share": 0.4, "nitrogen": 0}, "what": "one periodic stack of amorphous Al₀.₆Ca₀.₄O₁.₃ and GaN(0001), with two interfaces", "formula": "Al32Ca21Ga120H18N120O78", "method": "Quenched from the melt with the learned potential PET-MAD, and partly relaxed in r²SCAN with the channel's inner planes held. The barriers use this stack's line-up, HSE06 edges for the channel, and dielectric-dependent PBE0 edges for the vibrating glass. The channel is two mirrored halves, whose backs are capped with hydrogen and face each other across a gap.", "check_against_measurements": {"summary": "Barriers for holes were compared with 18 photoemission values from three groups, mostly of simple oxides on GaN. A change of insulator within one group's values was 0.63 eV off, against 1.03 eV for predicting no change, but among the metal oxides alone it was hardly better than predicting no change. Barriers for electrons failed the same check (1.6 eV off, no better than no change), and oxynitrides, the interface's own dipole and the other properties are unchecked.", "properties": {"barrier for holes": {"bar": "missed, with an error in a change of 0.63 eV, where 0.5 was allowed and predicting no change gives 1.03", "least_change_taken_as_resolved": "0.65 eV"}}, "failed": {"barrier for electrons": "an error in a change of 1.63 eV, against a bar of 0.50 and 1.60 for predicting no change"}}, "known_limit": "Against 12 measured cases on GaN and SiC, ten of this method's conduction edges were within about 0.8 eV, as often high as low. MgO's was about 3 eV too low, and that of an oxide of Al and Ti 1.5 eV too high. So a change in the barrier for electrons between insulators was no better than predicting none.", "caveats": ["By our own rule, a cell is partly crystallised if its cations' strongest Bragg peak is over half a perfect crystal's. Glassy ones have 0.15 to 0.4 of it, and some lie between.", "The hybrid's gaps of these glasses can miss those of real films by about 2 eV either way. Silica's is 9.9 eV against a measured 8.9 (Afanas'ev and Stesmans, 2000), and MgO's barriers on GaN are 2.3 eV for holes and 0.1 for electrons, against a measured 1.2 and 2.8 (Supardan and colleagues, 2019)."], "against_photoemission": "This very pair wasn't compared. In the check's Al₂O₃ on GaN, the insulator's conduction edge over the channel's valence edge is 0.13 eV above the median of 3 series of measurements (whose values span 0.8 eV), and the barrier for holes is within 0.1 eV of the median of 2 series of measurements (whose values span 0.8 eV). In the check's Al₀.₆₄Ti₀.₃₆O₁.₆₈ on GaN, the insulator's conduction edge over the channel's valence edge is 1.55 eV above one group's measured value, and the barrier for holes is 0.66 eV above one group's measured value. This design may miss by another amount.", "quench_ps": 13.8, "partly_crystallised": false, "strongest_bragg_peak_of_the_cations": 0.179, "barriers_ev": {"electrons": 2.073, "holes": 1.29}, "r2scan_gap_at_one_k_point_ev": 1.881, "largest_force_left_ev_angstrom": 0.041, "structure_from_learned_potential": {"lattice_angstrom": [[9.567, 5.524, 0.0], [-9.567, 5.524, 0.0], [0.0, 0.0, 47.604]], "sites_fractional": [["Ga", 0.9954, 0.4919, 0.5881], ["Ga", 0.1563, 0.8132, 0.5899], ["Ga", 0.0126, 0.9962, 0.5933], ["Ga", 0.1702, 0.3349, 0.5917], ["Ga", 0.3426, 0.6641, 0.5873], ["Ga", 0.3318, 0.1663, 0.5885], ["Ga", 0.5018, 0.4999, 0.5899], ["Ga", 0.6712, 0.8408, 0.5893], ["Ga", 0.4967, 0.0003, 0.5888], ["Ga", 0.663, 0.3294, 0.588], ["Ga", 0.8334, 0.6659, 0.5922], ["Ga", 0.8361, 0.1689, 0.5874], ["N", 0.1689, 0.6561, 0.5755], ["N", 0.324, 0.9915, 0.5769], ["N", 0.1657, 0.167, 0.5765], ["N", 0.3363, 0.4958, 0.5752], ["N", 0.5058, 0.8372, 0.5753], ["N", 0.4998, 0.332, 0.5749], ["N", 0.6699, 0.6721, 0.5779], ["N", 0.8422, 0.0009, 0.5781], ["N", 0.665, 0.1638, 0.5751], ["N", 0.8307, 0.4991, 0.5762], ["N", 0.9983, 0.8268, 0.5763], ["N", 0.0035, 0.332, 0.5752], ["Ga", 0.167, 0.6656, 0.5346], ["Ga", 0.3314, 0.9987, 0.5353], ["Ga", 0.1658, 0.1668, 0.5356], ["Ga", 0.3332, 0.4983, 0.5347], ["Ga", 0.5012, 0.8341, 0.5343], ["Ga", 0.4997, 0.3332, 0.5345], ["Ga", 0.6675, 0.6672, 0.5357], ["Ga", 0.8355, 0.9998, 0.5356], ["Ga", 0.6662, 0.1663, 0.5344], ["Ga", 0.8329, 0.5006, 0.535], ["Ga", 0.9996, 0.8328, 0.5355], ["Ga", 0.0017, 0.3337, 0.5346], ["N", 0.0, 0.5, 0.5214], ["N", 0.1667, 0.8333, 0.5214], ["N", 0.0, 0.0, 0.5214], ["N", 0.1667, 0.3333, 0.5214], ["N", 0.3333, 0.6667, 0.5214], ["N", 0.3333, 0.1667, 0.5214], ["N", 0.5, 0.5, 0.5214], ["N", 0.6667, 0.8333, 0.5214], ["N", 0.5, 0.0, 0.5214], ["N", 0.6667, 0.3333, 0.5214], ["N", 0.8333, 0.6667, 0.5214], ["N", 0.8333, 0.1667, 0.5214], ["Ga", 0.0, 0.5, 0.4803], ["Ga", 0.1667, 0.8333, 0.4803], ["Ga", 0.0, 0.0, 0.4803], ["Ga", 0.1667, 0.3333, 0.4803], ["Ga", 0.3333, 0.6667, 0.4803], ["Ga", 0.3333, 0.1667, 0.4803], ["Ga", 0.5, 0.5, 0.4803], ["Ga", 0.6667, 0.8333, 0.4803], ["Ga", 0.5, 0.0, 0.4803], ["Ga", 0.6667, 0.3333, 0.4803], ["Ga", 0.8333, 0.6667, 0.4803], ["Ga", 0.8333, 0.1667, 0.4803], ["N", 0.1667, 0.6667, 0.4668], ["N", 0.3333, 1.0, 0.4668], ["N", 0.1667, 0.1667, 0.4668], ["N", 0.3333, 0.5, 0.4668], ["N", 0.5, 0.8333, 0.4668], ["N", 0.5, 0.3333, 0.4668], ["N", 0.6667, 0.6667, 0.4668], ["N", 0.8333, 1.0, 0.4668], ["N", 0.6667, 0.1667, 0.4668], ["N", 0.8333, 0.5, 0.4668], ["N", 0.0, 0.8333, 0.4668], ["N", 1.0, 0.3333, 0.4668], ["Ga", 0.1667, 0.6667, 0.4257], ["Ga", 0.3333, 1.0, 0.4257], ["Ga", 0.1667, 0.1667, 0.4257], ["Ga", 0.3333, 0.5, 0.4257], ["Ga", 0.5, 0.8333, 0.4257], ["Ga", 0.5, 0.3333, 0.4257], ["Ga", 0.6667, 0.6667, 0.4257], ["Ga", 0.8333, 1.0, 0.4257], ["Ga", 0.6667, 0.1667, 0.4257], ["Ga", 0.8333, 0.5, 0.4257], ["Ga", 0.0, 0.8333, 0.4257], ["Ga", 1.0, 0.3333, 0.4257], ["N", 0.0, 0.5, 0.4123], ["N", 0.1667, 0.8333, 0.4123], ["N", 0.0, 0.0, 0.4123], ["N", 0.1667, 0.3333, 0.4123], ["N", 0.3333, 0.6667, 0.4123], ["N", 0.3333, 0.1667, 0.4123], ["N", 0.5, 0.5, 0.4123], ["N", 0.6667, 0.8333, 0.4123], ["N", 0.5, 0.0, 0.4123], ["N", 0.6667, 0.3333, 0.4123], ["N", 0.8333, 0.6667, 0.4123], ["N", 0.8333, 0.1667, 0.4123], ["Ga", 0.0, 0.5, 0.3712], ["Ga", 0.1667, 0.8333, 0.3712], ["Ga", 0.0, 0.0, 0.3712], ["Ga", 0.1667, 0.3333, 0.3712], ["Ga", 0.3333, 0.6667, 0.3712], ["Ga", 0.3333, 0.1667, 0.3712], ["Ga", 0.5, 0.5, 0.3712], ["Ga", 0.6667, 0.8333, 0.3712], ["Ga", 0.5, 0.0, 0.3712], ["Ga", 0.6667, 0.3333, 0.3712], ["Ga", 0.8333, 0.6667, 0.3712], ["Ga", 0.8333, 0.1667, 0.3712], ["N", 0.1667, 0.6667, 0.3577], ["N", 0.3333, 1.0, 0.3577], ["N", 0.1667, 0.1667, 0.3577], ["N", 0.3333, 0.5, 0.3577], ["N", 0.5, 0.8333, 0.3577], ["N", 0.5, 0.3333, 0.3577], ["N", 0.6667, 0.6667, 0.3577], ["N", 0.8333, 1.0, 0.3577], ["N", 0.6667, 0.1667, 0.3577], ["N", 0.8333, 0.5, 0.3577], ["N", 0.0, 0.8333, 0.3577], ["N", 1.0, 0.3333, 0.3577], ["H", 0.3333, 1.0, 0.3363], ["H", 0.1667, 0.1667, 0.3363], ["H", 0.3333, 0.5, 0.3363], ["H", 0.5, 0.8333, 0.3363], ["H", 0.6667, 0.6667, 0.3363], ["H", 0.6667, 0.1667, 0.3363], ["H", 0.8333, 0.5, 0.3363], ["H", 0.0, 0.8333, 0.3363], ["H", 1.0, 0.3333, 0.3363], ["Ga", 0.0034, 0.5065, 0.0003], ["Ga", 0.172, 0.834, 0.0028], ["Ga", 0.0051, 0.0086, 0.0013], ["Ga", 0.1671, 0.3366, 1.0], ["Ga", 0.3364, 0.6678, 0.0027], ["Ga", 0.3352, 0.1692, 0.0009], ["Ga", 0.5029, 0.502, 0.0016], ["Ga", 0.6725, 0.8409, 0.9991], ["Ga", 0.4991, 0.0019, 0.001], ["Ga", 0.6676, 0.3375, 0.0013], ["Ga", 0.8456, 0.6789, 0.9959], ["Ga", 0.8346, 0.1741, 0.9999], ["N", 0.1692, 0.666, 0.0148], ["N", 0.3347, 0.0038, 0.0147], ["N", 0.1726, 0.174, 0.014], ["N", 0.3361, 0.5009, 0.0145], ["N", 0.5031, 0.8366, 0.0143], ["N", 0.5019, 0.3352, 0.0142], ["N", 0.6747, 0.6716, 0.011], ["N", 0.836, 0.0075, 0.0135], ["N", 0.6657, 0.1694, 0.0134], ["N", 0.835, 0.5079, 0.0125], ["N", 0.0047, 0.8388, 0.0134], ["N", 0.0025, 0.3395, 0.0137], ["Ga", 0.1667, 0.6658, 0.0554], ["Ga", 0.3339, 0.0008, 0.0552], ["Ga", 0.1677, 0.1679, 0.0548], ["Ga", 0.3332, 0.4994, 0.0551], ["Ga", 0.5009, 0.834, 0.0549], ["Ga", 0.5002, 0.3332, 0.0551], ["Ga", 0.6689, 0.668, 0.0536], ["Ga", 0.8333, 0.0011, 0.0544], ["Ga", 0.6668, 0.1668, 0.0546], ["Ga", 0.8338, 0.502, 0.0541], ["Ga", 0.9996, 0.8334, 0.0545], ["Ga", 0.0005, 0.3342, 0.0545], ["N", 0.0, 0.5, 0.068], ["N", 0.1667, 0.8333, 0.068], ["N", 0.0, 0.0, 0.068], ["N", 0.1667, 0.3333, 0.068], ["N", 0.3333, 0.6667, 0.068], ["N", 0.3333, 0.1667, 0.068], ["N", 0.5, 0.5, 0.068], ["N", 0.6667, 0.8333, 0.068], ["N", 0.5, 0.0, 0.068], ["N", 0.6667, 0.3333, 0.068], ["N", 0.8333, 0.6667, 0.068], ["N", 0.8333, 0.1667, 0.068], ["Ga", 0.0, 0.5, 0.1091], ["Ga", 0.1667, 0.8333, 0.1091], ["Ga", 0.0, 0.0, 0.1091], ["Ga", 0.1667, 0.3333, 0.1091], ["Ga", 0.3333, 0.6667, 0.1091], ["Ga", 0.3333, 0.1667, 0.1091], ["Ga", 0.5, 0.5, 0.1091], ["Ga", 0.6667, 0.8333, 0.1091], ["Ga", 0.5, 0.0, 0.1091], ["Ga", 0.6667, 0.3333, 0.1091], ["Ga", 0.8333, 0.6667, 0.1091], ["Ga", 0.8333, 0.1667, 0.1091], ["N", 0.1667, 0.6667, 0.1226], ["N", 0.3333, 1.0, 0.1226], ["N", 0.1667, 0.1667, 0.1226], ["N", 0.3333, 0.5, 0.1226], ["N", 0.5, 0.8333, 0.1226], ["N", 0.5, 0.3333, 0.1226], ["N", 0.6667, 0.6667, 0.1226], ["N", 0.8333, 1.0, 0.1226], ["N", 0.6667, 0.1667, 0.1226], ["N", 0.8333, 0.5, 0.1226], ["N", 0.0, 0.8333, 0.1226], ["N", 1.0, 0.3333, 0.1226], ["Ga", 0.1667, 0.6667, 0.1637], ["Ga", 0.3333, 1.0, 0.1637], ["Ga", 0.1667, 0.1667, 0.1637], ["Ga", 0.3333, 0.5, 0.1637], ["Ga", 0.5, 0.8333, 0.1637], ["Ga", 0.5, 0.3333, 0.1637], ["Ga", 0.6667, 0.6667, 0.1637], ["Ga", 0.8333, 1.0, 0.1637], ["Ga", 0.6667, 0.1667, 0.1637], ["Ga", 0.8333, 0.5, 0.1637], ["Ga", 0.0, 0.8333, 0.1637], ["Ga", 1.0, 0.3333, 0.1637], ["N", 0.0, 0.5, 0.1771], ["N", 0.1667, 0.8333, 0.1771], ["N", 0.0, 0.0, 0.1771], ["N", 0.1667, 0.3333, 0.1771], ["N", 0.3333, 0.6667, 0.1771], ["N", 0.3333, 0.1667, 0.1771], ["N", 0.5, 0.5, 0.1771], ["N", 0.6667, 0.8333, 0.1771], ["N", 0.5, 0.0, 0.1771], ["N", 0.6667, 0.3333, 0.1771], ["N", 0.8333, 0.6667, 0.1771], ["N", 0.8333, 0.1667, 0.1771], ["Ga", 0.0, 0.5, 0.2182], ["Ga", 0.1667, 0.8333, 0.2182], ["Ga", 0.0, 0.0, 0.2182], ["Ga", 0.1667, 0.3333, 0.2182], ["Ga", 0.3333, 0.6667, 0.2182], ["Ga", 0.3333, 0.1667, 0.2182], ["Ga", 0.5, 0.5, 0.2182], ["Ga", 0.6667, 0.8333, 0.2182], ["Ga", 0.5, 0.0, 0.2182], ["Ga", 0.6667, 0.3333, 0.2182], ["Ga", 0.8333, 0.6667, 0.2182], ["Ga", 0.8333, 0.1667, 0.2182], ["N", 0.1667, 0.6667, 0.2317], ["N", 0.3333, 1.0, 0.2317], ["N", 0.1667, 0.1667, 0.2317], ["N", 0.3333, 0.5, 0.2317], ["N", 0.5, 0.8333, 0.2317], ["N", 0.5, 0.3333, 0.2317], ["N", 0.6667, 0.6667, 0.2317], ["N", 0.8333, 1.0, 0.2317], ["N", 0.6667, 0.1667, 0.2317], ["N", 0.8333, 0.5, 0.2317], ["N", 0.0, 0.8333, 0.2317], ["N", 1.0, 0.3333, 0.2317], ["H", 0.3333, 1.0, 0.2531], ["H", 0.1667, 0.1667, 0.2531], ["H", 0.3333, 0.5, 0.2531], ["H", 0.5, 0.8333, 0.2531], ["H", 0.6667, 0.6667, 0.2531], ["H", 0.6667, 0.1667, 0.2531], ["H", 0.8333, 0.5, 0.2531], ["H", 0.0, 0.8333, 0.2531], ["H", 1.0, 0.3333, 0.2531], ["O", 0.9947, 0.7984, 0.8251], ["O", 0.5024, 0.2749, 0.849], ["Al", 0.3089, 0.9876, 0.946], ["Al", 0.5391, 0.6763, 0.8457], ["O", 0.3473, 0.0561, 0.7479], ["O", 0.1001, 0.2432, 0.7688], ["Al", 0.7859, 0.0684, 0.6513], ["O", 0.5621, 0.8815, 0.7717], ["O", 0.9984, 0.502, 0.725], ["O", 0.8444, 0.2271, 0.9628], ["O", 0.0795, 0.6552, 0.9082], ["O", 0.8312, 0.1949, 0.6255], ["Al", 0.1577, 0.6041, 0.707], ["Al", 0.3971, 0.8911, 0.7003], ["O", 0.5139, 0.3673, 0.9112], ["O", 0.5863, 0.6236, 0.8776], ["O", 0.1798, 0.3599, 0.6298], ["O", 0.3594, 0.6121, 0.8499], ["Ca", 0.6541, 0.2959, 0.8844], ["O", 0.9765, 0.7423, 0.7615], ["Al", 0.497, 0.8307, 0.952], ["Ca", 0.3356, 0.7218, 0.7709], ["O", 0.4804, 0.4178, 0.7329], ["O", 0.9649, 0.555, 0.8012], ["Al", 0.0478, 0.7347, 0.7946], ["O", 0.9077, 0.7344, 0.9563], ["Al", 0.0631, 0.9799, 0.8239], ["O", 0.8501, 0.67, 0.6313], ["O", 0.4435, 0.3357, 0.6744], ["O", 0.0149, 0.0357, 0.9639], ["Ca", 0.2416, 0.362, 0.7294], ["O", 0.8374, 0.0952, 0.7214], ["Al", 0.4936, 0.9765, 0.8994], ["Al", 0.9557, 0.0521, 0.7061], ["Ca", 0.6985, 0.8591, 0.8955], ["O", 0.8202, 0.457, 0.6685], ["O", 0.9068, 0.0456, 0.6701], ["O", 0.1323, 0.7486, 0.6276], ["O", 0.3179, 0.5096, 0.7718], ["Al", 0.335, 0.495, 0.9498], ["O", 0.6749, 0.1637, 0.8322], ["O", 0.3502, 0.184, 0.6271], ["Al", 0.8621, 0.7829, 0.7448], ["O", 0.1302, 0.9116, 0.9262], ["O", 0.8529, 0.4709, 0.8628], ["O", 0.0527, 0.9866, 0.6302], ["Ca", 0.8367, 0.4702, 0.7597], ["Al", 0.6268, 0.5694, 0.7203], ["Ca", 0.6554, 0.8625, 0.7307], ["O", 0.6199, 0.6765, 0.6938], ["O", 0.1974, 0.8198, 0.9649], ["O", 0.7411, 0.1781, 0.6724], ["O", 0.3979, 0.044, 0.9136], ["O", 0.3546, 0.5154, 0.9142], ["O", 0.4122, 0.9178, 0.8662], ["O", 0.9604, 0.4704, 0.6276], ["O", 0.9432, 0.0338, 0.8148], ["O", 0.3905, 0.6721, 0.625], ["Al", 0.2179, 0.4409, 0.8528], ["O", 0.3662, 0.1615, 0.9617], ["O", 0.2246, 0.5035, 0.6924], ["O", 0.3239, 0.993, 0.6895], ["O", 0.4853, 0.8309, 0.9156], ["Ca", 0.1821, 0.5491, 0.6467], ["O", 0.6206, 0.644, 0.8177], ["O", 0.3336, 0.3247, 0.8096], ["O", 0.6981, 0.2663, 0.7311], ["Ca", 0.9836, 0.1823, 0.9348], ["Ca", 0.7182, 0.865, 0.7992], ["Ca", 0.4375, 0.5432, 0.6665], ["Ca", 0.1569, 0.9291, 0.7216], ["O", 0.2773, 0.7592, 0.7243], ["O", 0.6273, 0.8663, 0.8467], ["Al", 0.8328, 0.3689, 0.9491], ["Ca", 0.7878, 0.5805, 0.8304], ["Ca", 0.464, 0.2226, 0.7119], ["O", 0.3646, 0.6595, 0.9638], ["O", 0.525, 0.4909, 0.6274], ["O", 0.1741, 0.3585, 0.9614], ["O", 0.138, 0.1459, 0.7073], ["O", 0.3121, 0.3588, 0.8674], ["O", 0.122, 0.3769, 0.8223], ["O", 0.6445, 0.3099, 0.6275], ["O", 0.6731, 0.3884, 0.7987], ["O", 0.6665, 0.3511, 0.9608], ["O", 0.1437, 0.0268, 0.7896], ["Al", 0.0135, 0.0724, 0.7797], ["O", 0.5613, 0.997, 0.7155], ["Al", 0.9722, 0.4934, 0.8896], ["Ca", 0.2154, 0.9398, 0.8802], ["O", 0.979, 0.5312, 0.9616], ["Al", 0.502, 0.3292, 0.9469], ["Al", 0.7256, 0.1539, 0.7094], ["O", 0.6581, 0.8546, 0.9614], ["Al", 0.5916, 0.0042, 0.8512], ["O", 0.47, 0.9729, 0.6268], ["Al", 0.5731, 0.2381, 0.8189], ["Al", 0.7931, 0.3198, 0.645], ["Al", 0.2906, 0.0097, 0.7824], ["Al", 0.0511, 0.7064, 0.9426], ["O", 0.0593, 0.6522, 0.6803], ["Ca", 0.2945, 0.6642, 0.8916], ["O", 0.4645, 0.9672, 0.9627], ["O", 0.7915, 0.576, 0.7193], ["Al", 0.9761, 0.9075, 0.9386], ["O", 0.6731, 0.8938, 0.6361], ["O", 0.2283, 0.8309, 0.7902], ["Ca", 0.2722, 0.9659, 0.6444], ["O", 0.4663, 0.4565, 0.9632], ["Ca", 0.518, 0.486, 0.7811], ["Ca", 0.8148, 0.8059, 0.6624], ["Ca", 0.1644, 0.1858, 0.6559], ["Al", 0.4511, 0.4649, 0.8924], ["Al", 0.3348, 0.2509, 0.842], ["O", 0.0989, 0.4561, 0.8757], ["Ca", 0.5632, 0.0808, 0.762], ["Al", 0.4886, 0.8379, 0.6406], ["O", 0.9161, 0.8723, 0.7113], ["O", 0.9051, 0.9633, 0.9129], ["Al", 0.2139, 0.3659, 0.7933], ["O", 0.6791, 0.6792, 0.7514], ["O", 0.6618, 0.0742, 0.8863], ["O", 0.4448, 0.1004, 0.8008], ["O", 0.8774, 0.9355, 0.7619], ["O", 0.1961, 0.0765, 0.8483], ["Al", 0.9676, 0.6212, 0.6449], ["Ca", 0.9159, 0.3683, 0.8272], ["Al", 0.502, 0.3322, 0.6406], ["O", 0.8526, 0.3689, 0.9135], ["O", 0.4158, 0.7946, 0.6735], ["Al", 0.8958, 0.5293, 0.7002]]}, "structure_after_r2scan": {"lattice_angstrom": [[9.567, 5.524, 0.0], [-9.567, 5.524, 0.0], [0.0, 0.0, 47.604]], "sites_fractional": [["Ga", 0.9929, 0.4905, 0.5878], ["Ga", 0.1535, 0.8109, 0.5898], ["Ga", 0.0121, 0.995, 0.5927], ["Ga", 0.1684, 0.3331, 0.591], ["Ga", 0.3399, 0.6624, 0.5871], ["Ga", 0.3303, 0.1653, 0.5883], ["Ga", 0.5005, 0.4991, 0.5898], ["Ga", 0.6694, 0.84, 0.5901], ["Ga", 0.494, 0.9981, 0.5887], ["Ga", 0.6613, 0.328, 0.5878], ["Ga", 0.8313, 0.6646, 0.5919], ["Ga", 0.8345, 0.1669, 0.5871], ["N", 0.1665, 0.6543, 0.5753], ["N", 0.3219, 0.99, 0.5767], ["N", 0.1651, 0.1664, 0.576], ["N", 0.3352, 0.495, 0.5751], ["N", 0.5039, 0.8354, 0.5753], ["N", 0.4987, 0.3315, 0.5748], ["N", 0.6682, 0.6714, 0.5778], ["N", 0.8406, 0.9994, 0.578], ["N", 0.6631, 0.1621, 0.5751], ["N", 0.8287, 0.4979, 0.576], ["N", 0.9964, 0.8247, 0.576], ["N", 0.0013, 0.3307, 0.575], ["Ga", 0.1668, 0.6654, 0.5346], ["Ga", 0.331, 0.9985, 0.5354], ["Ga", 0.1658, 0.1668, 0.5355], ["Ga", 0.3332, 0.4982, 0.5348], ["Ga", 0.5012, 0.834, 0.5345], ["Ga", 0.4996, 0.3333, 0.5345], ["Ga", 0.6674, 0.6675, 0.5358], ["Ga", 0.8352, 0.9994, 0.5358], ["Ga", 0.6659, 0.1661, 0.5345], ["Ga", 0.8326, 0.5006, 0.535], ["Ga", 0.9994, 0.8325, 0.5355], ["Ga", 0.0015, 0.3336, 0.5346], ["N", 0.0, 0.5, 0.5214], ["N", 0.1667, 0.8333, 0.5214], ["N", 0.0, 0.0, 0.5214], ["N", 0.1667, 0.3333, 0.5214], ["N", 0.3333, 0.6667, 0.5214], ["N", 0.3333, 0.1667, 0.5214], ["N", 0.5, 0.5, 0.5214], ["N", 0.6667, 0.8333, 0.5214], ["N", 0.5, 0.0, 0.5214], ["N", 0.6667, 0.3333, 0.5214], ["N", 0.8333, 0.6667, 0.5214], ["N", 0.8333, 0.1667, 0.5214], ["Ga", 0.0, 0.5, 0.4803], ["Ga", 0.1667, 0.8333, 0.4803], ["Ga", 0.0, 0.0, 0.4803], ["Ga", 0.1667, 0.3333, 0.4803], ["Ga", 0.3333, 0.6667, 0.4803], ["Ga", 0.3333, 0.1667, 0.4803], ["Ga", 0.5, 0.5, 0.4803], ["Ga", 0.6667, 0.8333, 0.4803], ["Ga", 0.5, 0.0, 0.4803], ["Ga", 0.6667, 0.3333, 0.4803], ["Ga", 0.8333, 0.6667, 0.4803], ["Ga", 0.8333, 0.1667, 0.4803], ["N", 0.1667, 0.6667, 0.4668], ["N", 0.3333, 1.0, 0.4668], ["N", 0.1667, 0.1667, 0.4668], ["N", 0.3333, 0.5, 0.4668], ["N", 0.5, 0.8333, 0.4668], ["N", 0.5, 0.3333, 0.4668], ["N", 0.6667, 0.6667, 0.4668], ["N", 0.8333, 1.0, 0.4668], ["N", 0.6667, 0.1667, 0.4668], ["N", 0.8333, 0.5, 0.4668], ["N", 0.0, 0.8333, 0.4668], ["N", 1.0, 0.3333, 0.4668], ["Ga", 0.1667, 0.6667, 0.4257], ["Ga", 0.3333, 1.0, 0.4257], ["Ga", 0.1667, 0.1667, 0.4257], ["Ga", 0.3333, 0.5, 0.4257], ["Ga", 0.5, 0.8333, 0.4257], ["Ga", 0.5, 0.3333, 0.4257], ["Ga", 0.6667, 0.6667, 0.4257], ["Ga", 0.8333, 1.0, 0.4257], ["Ga", 0.6667, 0.1667, 0.4257], ["Ga", 0.8333, 0.5, 0.4257], ["Ga", 0.0, 0.8333, 0.4257], ["Ga", 1.0, 0.3333, 0.4257], ["N", 0.0, 0.5, 0.4123], ["N", 0.1667, 0.8333, 0.4123], ["N", 0.0, 0.0, 0.4123], ["N", 0.1667, 0.3333, 0.4123], ["N", 0.3333, 0.6667, 0.4123], ["N", 0.3333, 0.1667, 0.4123], ["N", 0.5, 0.5, 0.4123], ["N", 0.6667, 0.8333, 0.4123], ["N", 0.5, 0.0, 0.4123], ["N", 0.6667, 0.3333, 0.4123], ["N", 0.8333, 0.6667, 0.4123], ["N", 0.8333, 0.1667, 0.4123], ["Ga", 0.0, 0.5, 0.3712], ["Ga", 0.1667, 0.8333, 0.3712], ["Ga", 0.0, 0.0, 0.3712], ["Ga", 0.1667, 0.3333, 0.3712], ["Ga", 0.3333, 0.6667, 0.3712], ["Ga", 0.3333, 0.1667, 0.3712], ["Ga", 0.5, 0.5, 0.3712], ["Ga", 0.6667, 0.8333, 0.3712], ["Ga", 0.5, 0.0, 0.3712], ["Ga", 0.6667, 0.3333, 0.3712], ["Ga", 0.8333, 0.6667, 0.3712], ["Ga", 0.8333, 0.1667, 0.3712], ["N", 0.1667, 0.6667, 0.3577], ["N", 0.3333, 1.0, 0.3577], ["N", 0.1667, 0.1667, 0.3577], ["N", 0.3333, 0.5, 0.3577], ["N", 0.5, 0.8333, 0.3577], ["N", 0.5, 0.3333, 0.3577], ["N", 0.6667, 0.6667, 0.3577], ["N", 0.8333, 1.0, 0.3577], ["N", 0.6667, 0.1667, 0.3577], ["N", 0.8333, 0.5, 0.3577], ["N", 0.0, 0.8333, 0.3577], ["N", 1.0, 0.3333, 0.3577], ["H", 0.3333, 1.0, 0.3363], ["H", 0.1667, 0.1667, 0.3363], ["H", 0.3333, 0.5, 0.3363], ["H", 0.5, 0.8333, 0.3363], ["H", 0.6667, 0.6667, 0.3363], ["H", 0.6667, 0.1667, 0.3363], ["H", 0.8333, 0.5, 0.3363], ["H", 0.0, 0.8333, 0.3363], ["H", 1.0, 0.3333, 0.3363], ["Ga", 0.0013, 0.5059, 0.9998], ["Ga", 0.1702, 0.8334, 0.0025], ["Ga", 0.003, 0.0079, 0.001], ["Ga", 0.1652, 0.336, 0.9997], ["Ga", 0.3348, 0.6671, 0.0024], ["Ga", 0.3334, 0.1687, 0.0007], ["Ga", 0.501, 0.5014, 0.0012], ["Ga", 0.6702, 0.8407, 0.9988], ["Ga", 0.4971, 0.0013, 0.0006], ["Ga", 0.6656, 0.3373, 0.001], ["Ga", 0.8434, 0.6783, 0.9958], ["Ga", 0.8329, 0.1739, 0.9994], ["N", 0.1675, 0.6654, 0.0145], ["N", 0.333, 0.0033, 0.0145], ["N", 0.1708, 0.1734, 0.0138], ["N", 0.3347, 0.5005, 0.0144], ["N", 0.5012, 0.8363, 0.0142], ["N", 0.5002, 0.3348, 0.0141], ["N", 0.6727, 0.6713, 0.0109], ["N", 0.8342, 0.0073, 0.0133], ["N", 0.664, 0.1692, 0.0132], ["N", 0.8333, 0.5073, 0.0125], ["N", 0.0031, 0.8383, 0.0133], ["N", 0.0009, 0.3393, 0.0135], ["Ga", 0.1664, 0.6657, 0.0552], ["Ga", 0.3337, 0.0007, 0.0551], ["Ga", 0.1675, 0.1679, 0.0546], ["Ga", 0.333, 0.4994, 0.0549], ["Ga", 0.5007, 0.834, 0.0547], ["Ga", 0.4999, 0.3332, 0.0549], ["Ga", 0.6687, 0.6679, 0.0534], ["Ga", 0.833, 0.0012, 0.0542], ["Ga", 0.6664, 0.1667, 0.0544], ["Ga", 0.8335, 0.5019, 0.0539], ["Ga", 0.9995, 0.8334, 0.0543], ["Ga", 0.0003, 0.3342, 0.0543], ["N", 0.0, 0.5, 0.068], ["N", 0.1667, 0.8333, 0.068], ["N", 0.0, 0.0, 0.068], ["N", 0.1667, 0.3333, 0.068], ["N", 0.3333, 0.6667, 0.068], ["N", 0.3333, 0.1667, 0.068], ["N", 0.5, 0.5, 0.068], ["N", 0.6667, 0.8333, 0.068], ["N", 0.5, 0.0, 0.068], ["N", 0.6667, 0.3333, 0.068], ["N", 0.8333, 0.6667, 0.068], ["N", 0.8333, 0.1667, 0.068], ["Ga", 0.0, 0.5, 0.1091], ["Ga", 0.1667, 0.8333, 0.1091], ["Ga", 0.0, 0.0, 0.1091], ["Ga", 0.1667, 0.3333, 0.1091], ["Ga", 0.3333, 0.6667, 0.1091], ["Ga", 0.3333, 0.1667, 0.1091], ["Ga", 0.5, 0.5, 0.1091], ["Ga", 0.6667, 0.8333, 0.1091], ["Ga", 0.5, 0.0, 0.1091], ["Ga", 0.6667, 0.3333, 0.1091], ["Ga", 0.8333, 0.6667, 0.1091], ["Ga", 0.8333, 0.1667, 0.1091], ["N", 0.1667, 0.6667, 0.1226], ["N", 0.3333, 1.0, 0.1226], ["N", 0.1667, 0.1667, 0.1226], ["N", 0.3333, 0.5, 0.1226], ["N", 0.5, 0.8333, 0.1226], ["N", 0.5, 0.3333, 0.1226], ["N", 0.6667, 0.6667, 0.1226], ["N", 0.8333, 1.0, 0.1226], ["N", 0.6667, 0.1667, 0.1226], ["N", 0.8333, 0.5, 0.1226], ["N", 0.0, 0.8333, 0.1226], ["N", 1.0, 0.3333, 0.1226], ["Ga", 0.1667, 0.6667, 0.1637], ["Ga", 0.3333, 1.0, 0.1637], ["Ga", 0.1667, 0.1667, 0.1637], ["Ga", 0.3333, 0.5, 0.1637], ["Ga", 0.5, 0.8333, 0.1637], ["Ga", 0.5, 0.3333, 0.1637], ["Ga", 0.6667, 0.6667, 0.1637], ["Ga", 0.8333, 1.0, 0.1637], ["Ga", 0.6667, 0.1667, 0.1637], ["Ga", 0.8333, 0.5, 0.1637], ["Ga", 0.0, 0.8333, 0.1637], ["Ga", 1.0, 0.3333, 0.1637], ["N", 0.0, 0.5, 0.1771], ["N", 0.1667, 0.8333, 0.1771], ["N", 0.0, 0.0, 0.1771], ["N", 0.1667, 0.3333, 0.1771], ["N", 0.3333, 0.6667, 0.1771], ["N", 0.3333, 0.1667, 0.1771], ["N", 0.5, 0.5, 0.1771], ["N", 0.6667, 0.8333, 0.1771], ["N", 0.5, 0.0, 0.1771], ["N", 0.6667, 0.3333, 0.1771], ["N", 0.8333, 0.6667, 0.1771], ["N", 0.8333, 0.1667, 0.1771], ["Ga", 0.0, 0.5, 0.2182], ["Ga", 0.1667, 0.8333, 0.2182], ["Ga", 0.0, 0.0, 0.2182], ["Ga", 0.1667, 0.3333, 0.2182], ["Ga", 0.3333, 0.6667, 0.2182], ["Ga", 0.3333, 0.1667, 0.2182], ["Ga", 0.5, 0.5, 0.2182], ["Ga", 0.6667, 0.8333, 0.2182], ["Ga", 0.5, 0.0, 0.2182], ["Ga", 0.6667, 0.3333, 0.2182], ["Ga", 0.8333, 0.6667, 0.2182], ["Ga", 0.8333, 0.1667, 0.2182], ["N", 0.1667, 0.6667, 0.2317], ["N", 0.3333, 1.0, 0.2317], ["N", 0.1667, 0.1667, 0.2317], ["N", 0.3333, 0.5, 0.2317], ["N", 0.5, 0.8333, 0.2317], ["N", 0.5, 0.3333, 0.2317], ["N", 0.6667, 0.6667, 0.2317], ["N", 0.8333, 1.0, 0.2317], ["N", 0.6667, 0.1667, 0.2317], ["N", 0.8333, 0.5, 0.2317], ["N", 0.0, 0.8333, 0.2317], ["N", 1.0, 0.3333, 0.2317], ["H", 0.3333, 1.0, 0.2531], ["H", 0.1667, 0.1667, 0.2531], ["H", 0.3333, 0.5, 0.2531], ["H", 0.5, 0.8333, 0.2531], ["H", 0.6667, 0.6667, 0.2531], ["H", 0.6667, 0.1667, 0.2531], ["H", 0.8333, 0.5, 0.2531], ["H", 0.0, 0.8333, 0.2531], ["H", 1.0, 0.3333, 0.2531], ["O", 0.9803, 0.7927, 0.8244], ["O", 0.4907, 0.2691, 0.8487], ["Al", 0.3028, 0.986, 0.9457], ["Al", 0.5282, 0.6715, 0.8454], ["O", 0.3306, 0.0425, 0.7472], ["O", 0.0861, 0.2378, 0.7686], ["Al", 0.7785, 0.0594, 0.6506], ["O", 0.55, 0.8748, 0.7716], ["O", 0.9893, 0.4936, 0.7247], ["O", 0.8412, 0.2265, 0.9623], ["O", 0.0697, 0.6531, 0.9077], ["O", 0.8265, 0.1886, 0.6252], ["Al", 0.1473, 0.5962, 0.7066], ["Al", 0.3917, 0.8844, 0.6997], ["O", 0.5056, 0.3642, 0.9109], ["O", 0.5767, 0.6195, 0.8771], ["O", 0.175, 0.3546, 0.6291], ["O", 0.3486, 0.6075, 0.8496], ["Ca", 0.6442, 0.2921, 0.8839], ["O", 0.9676, 0.7367, 0.7607], ["Al", 0.4924, 0.8293, 0.9516], ["Ca", 0.324, 0.7154, 0.7711], ["O", 0.4664, 0.4113, 0.7327], ["O", 0.9506, 0.5489, 0.8009], ["Al", 0.0349, 0.7282, 0.7943], ["O", 0.9019, 0.7326, 0.9562], ["Al", 0.0505, 0.9747, 0.8238], ["O", 0.8456, 0.6663, 0.6311], ["O", 0.4382, 0.3317, 0.6741], ["O", 0.0098, 0.034, 0.9636], ["Ca", 0.2278, 0.3563, 0.7292], ["O", 0.8269, 0.0837, 0.7196], ["Al", 0.4854, 0.9732, 0.899], ["Al", 0.9488, 0.0445, 0.7049], ["Ca", 0.6909, 0.8557, 0.8948], ["O", 0.8145, 0.4478, 0.668], ["O", 0.8962, 0.0294, 0.6687], ["O", 0.126, 0.7426, 0.6273], ["O", 0.3044, 0.5033, 0.7715], ["Al", 0.3312, 0.4937, 0.9495], ["O", 0.6619, 0.1569, 0.8309], ["O", 0.3494, 0.1835, 0.6267], ["Al", 0.8538, 0.7814, 0.7452], ["O", 0.1228, 0.9086, 0.926], ["O", 0.8424, 0.4667, 0.8624], ["O", 0.0608, 0.9874, 0.6288], ["Ca", 0.8234, 0.4623, 0.7594], ["Al", 0.6164, 0.5602, 0.7203], ["Ca", 0.6446, 0.8553, 0.7306], ["O", 0.6113, 0.6684, 0.6938], ["O", 0.1925, 0.8183, 0.9644], ["O", 0.7319, 0.1671, 0.6717], ["O", 0.3904, 0.041, 0.9133], ["O", 0.3473, 0.5129, 0.9139], ["O", 0.402, 0.9135, 0.8659], ["O", 0.9538, 0.4648, 0.6269], ["O", 0.9317, 0.0296, 0.8146], ["O", 0.3803, 0.6669, 0.625], ["Al", 0.207, 0.4366, 0.8527], ["O", 0.3608, 0.1603, 0.9614], ["O", 0.2157, 0.4981, 0.6917], ["O", 0.3149, 0.9822, 0.6887], ["O", 0.4784, 0.828, 0.9152], ["Ca", 0.1721, 0.5386, 0.6463], ["O", 0.6088, 0.6394, 0.8173], ["O", 0.3204, 0.3182, 0.8093], ["O", 0.6895, 0.2591, 0.7305], ["Ca", 0.9801, 0.1803, 0.9342], ["Ca", 0.7066, 0.8611, 0.7992], ["Ca", 0.4295, 0.5379, 0.6666], ["Ca", 0.1449, 0.8981, 0.7213], ["O", 0.2672, 0.7525, 0.7234], ["O", 0.6157, 0.8612, 0.8464], ["Al", 0.8278, 0.3676, 0.9487], ["Ca", 0.775, 0.574, 0.8296], ["Ca", 0.4429, 0.2121, 0.7119], ["O", 0.3614, 0.6582, 0.9635], ["O", 0.5207, 0.4887, 0.6274], ["O", 0.1709, 0.3569, 0.9612], ["O", 0.1301, 0.1481, 0.7054], ["O", 0.3021, 0.3548, 0.8671], ["O", 0.1107, 0.3732, 0.8222], ["O", 0.6408, 0.3066, 0.6271], ["O", 0.6589, 0.3829, 0.7982], ["O", 0.6615, 0.3496, 0.9606], ["O", 0.1308, 0.0209, 0.7894], ["Al", 0.0015, 0.0672, 0.7795], ["O", 0.552, 0.991, 0.716], ["Al", 0.9623, 0.4907, 0.8893], ["Ca", 0.2072, 0.9366, 0.8799], ["O", 0.9748, 0.5299, 0.9612], ["Al", 0.497, 0.3275, 0.9465], ["Al", 0.7159, 0.1458, 0.709], ["O", 0.6537, 0.854, 0.9611], ["Al", 0.5808, 0.9999, 0.8506], ["O", 0.4618, 0.9662, 0.6265], ["Al", 0.5599, 0.2322, 0.8182], ["Al", 0.7866, 0.3112, 0.6448], ["Al", 0.2763, 0.0023, 0.782], ["Al", 0.0451, 0.7054, 0.9421], ["O", 0.0493, 0.6463, 0.6804], ["Ca", 0.2854, 0.6617, 0.8911], ["O", 0.4597, 0.9653, 0.9623], ["O", 0.7773, 0.5616, 0.7184], ["Al", 0.9687, 0.9049, 0.9384], ["O", 0.6657, 0.8874, 0.6337], ["O", 0.2154, 0.8238, 0.7899], ["Ca", 0.2637, 0.9625, 0.6439], ["O", 0.4633, 0.456, 0.9628], ["Ca", 0.5049, 0.4805, 0.7809], ["Ca", 0.8013, 0.7894, 0.6639], ["Ca", 0.1614, 0.1828, 0.6555], ["Al", 0.4419, 0.461, 0.892], ["Al", 0.323, 0.2458, 0.8417], ["O", 0.0893, 0.4532, 0.8757], ["Ca", 0.5502, 0.0742, 0.7615], ["Al", 0.4818, 0.8323, 0.6402], ["O", 0.912, 0.8663, 0.7113], ["O", 0.8974, 0.9605, 0.9127], ["Al", 0.2008, 0.3601, 0.7931], ["O", 0.6712, 0.6722, 0.751], ["O", 0.6521, 0.0722, 0.8854], ["O", 0.431, 0.0966, 0.7998], ["O", 0.8643, 0.9307, 0.7618], ["O", 0.1848, 0.0711, 0.8481], ["Al", 0.961, 0.6147, 0.6447], ["Ca", 0.9047, 0.364, 0.827], ["Al", 0.4997, 0.3304, 0.6406], ["O", 0.8427, 0.3669, 0.9131], ["O", 0.4224, 0.7915, 0.674], ["Al", 0.8842, 0.5176, 0.7001]]}, "definitions": "The barrier for holes is the channel's valence edge less the insulator's, and that for electrons is the insulator's conduction edge less the channel's. By our own rule, the glass's valence edge passes over one filled level for every 20 anions, which in oxides usually puts it 0.2 to 0.7 eV under the highest, and with nitrogen can put it further. Its conduction edge passes over up to as many empty levels that are spread over fewer than ten atoms.", "run_times": ["r²SCAN and HSE06 on the channel's crystal (4 atoms): 11 s on 16 vCPUs (Intel Xeon).", "melt, quench and vibrations of the glass with PET-MAD, 6 runs (115 atoms): 2,714 to 8,484 s each on 4 vCPUs (AMD EPYC).", "r²SCAN relaxation of the glass in the DFT code, 6 runs (115 atoms): 103 to 380 s each on 16 vCPUs (AMD EPYC, Intel Xeon).", "levels of the glass in the DFT code, once with HSE06 and twice with dielectric-dependent PBE0, 6 runs (115 atoms): 197 to 491 s each on 16 vCPUs (AMD EPYC, Intel Xeon).", "melt and quench of the insulator on the channel with PET-MAD, 10 runs (299 atoms): 815 to 3,025 s each on 16 vCPUs (AMD EPYC, Intel Xeon).", "r²SCAN relaxation of the stack in the DFT code, 10 runs (389 atoms): 316 to 1,166 s each on 16 vCPUs (AMD EPYC, Intel Xeon)."]}